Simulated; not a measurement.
{"formula": "Y5BS4", "space_group": "I4/m", "property": "plasma frequency and Fermi velocity", "method": {"name": "r²SCAN", "program": "The DFT code and BoltzTraP2 26.3.1", "known_error": "In our tests on 28 metals, its plasma frequencies missed the measured ones by 13% in the median and were mostly too high, most of all in the magnets Fe and FeSn, at 1.7 and 2.6 times the measured."}, "notes": ["BoltzTraP2 interpolated the bands from 168 irreducible k-points. The sums over the Fermi surface are at 300 K, without spin–orbit coupling. The plasma frequency is Drude's, unscreened. All electrons are taken to have one mean free path λ, which isn't calculated. Correlations that make electrons heavier are left out."], "values": {"plasma_frequency_eV": 4.13, "rms_fermi_velocity_1e5_m_per_s": 7.11, "resistivity_times_mean_free_path_1e-16_ohm_m2": 20.7, "lowest_plasma_frequency_eV": 3.92, "highest_plasma_frequency_eV": 4.52, "resistivity_times_mean_free_path_along_best_axis_1e-16_ohm_m2": 17.5, "resistivity_times_mean_free_path_along_worst_axis_1e-16_ohm_m2": 22.8}, "structure": {"cell": {"a": 8.731, "c": 5.502}, "sites": [["Y", "2a", 0, 0, 0], ["Y", "8h", 0.2199, 0.4066, 0], ["B", "2b", 0, 0, 0.5], ["S", "8h", 0.0955, 0.6972, 0]], "relaxed_in": "r²SCAN", "starting_structure": "a calculated one from the Alexandria database"}, "ground_state": {"method": "r²SCAN", "program": "dft", "energy_above_hull_meV_per_atom": 5, "magnetic_order": "none"}, "notes_on_the_results": {"notes": ["The plasma frequency is 3.92 eV in the ab plane and 4.52 along c, with a root mean square of 4.13. On their own k-mesh, these sums have 0.27 states per eV and atom at the Fermi level.", "The resistivity times λ is 22.8 × 10⁻¹⁶ Ω m² in the ab plane and 17.5 along c, with a harmonic mean of 20.7."]}, "run_times": {"this_property": ["r²SCAN single point with band energies (10 atoms, 256 k-points, bands at 56 k-points): 13 s on 4 vCPUs (AMD EPYC).", "r²SCAN single point with band energies, 2 runs (10 atoms, 256 k-points): 11 s (bands at 168 k-points) and 18 s (bands at 320 k-points) on 16 vCPUs (AMD EPYC).", "BoltzTraP2, band interpolation and Boltzmann transport, 2 runs (10 atoms, 4 bands): 5 s (56 irreducible k-points) and 5 s (168 irreducible k-points) on 4 vCPUs (Intel Xeon).", "Together these used 9.3 vCPU-minutes."]}}